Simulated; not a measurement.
{"formula": "MnAl0.25Mg0.75Ge", "space_group": "P4/nmm", "property": "random alloy", "of": {"alloy": "MnAl1-xMgxGe", "x": 0.75}, "method": {"name": "r²SCAN on a special quasirandom cell of 60 atoms, at 0 K and without the entropy of mixing", "program": "The DFT code, and icet 4.0 for the arrangement", "known_error": "We have no test on such alloys, and in our tests on eight alloys of two metals, the mixing energy missed the measured or fitted one by 17 meV per atom on average, and by 48 in Cu–Au."}, "notes": ["In our tests on metals, r²SCAN made strong magnets' moments 14% too large on average, and gave moments to many that have no magnetic order, which can also shift a mixing energy.", "The distances are means over each shared site's 9 nearest atoms."], "values": {"mixing_energy_meV_per_atom": 25.2, "interaction_parameter_eV_per_shared_site": 0.402, "formation_energy_eV_per_atom": -0.251, "net_spin_moment_μB_per_atom": 0.0, "mean_sizes_of_spin_moments_in_atomic_spheres_μB": {"Mn": 3.51}, "density_g_per_cm3": 4.94, "volume_Å3_per_atom": 17.09, "volume_above_vegards_law_percent": 1.5, "mean_nearest_neighbour_distances_Å": {"Mn–Al": 2.81, "Mn–Mg": 2.95, "Al–Ge": 2.81, "Mg–Ge": 2.84}}, "structure": {"origin_choice": 2, "cell": {"a": 4.001, "c": 6.404}, "sites": [["Mn", "2a", 0.75, 0.25, 0], [{"Al": 0.25, "Mg": 0.75}, "2c", 0.25, 0.25, 0.3302], ["Ge", "2c", 0.25, 0.25, 0.7484]], "relaxed_in": "r²SCAN", "starting_structure": "one between the relaxed MnAlGe and MgMnGe, both begun in the structure of MnAlGe, which is a measured one from the Crystallography Open Database"}, "ground_state": {"method": "r²SCAN", "program": "dft", "energy_above_hull_meV_per_atom": 30}, "notes_on_the_results": {"notes": ["Among measured and predicted phases the hull is of MgMnGe (P4/nmm), MnAl (P4/mmm) and Ge, and lies 5 meV per atom below the end members in this structure, from which the mixing energy is taken.", "The mixing energy takes the end members on the cell's own k-points, and would be 25.2 meV per atom with them on their usual meshes. In our tests on small cells of metals, the k-points left errors of up to 4 meV per atom in the mixing energy.", "The cell's spins were started in the antiferromagnetic order that was found for MgMnGe. Another cell, which was started in MnAlGe's order, gave a mixing energy of 55.1 meV per atom, at x = 0.75. No other start was tried, so a lower state may exist, and a real alloy's spins may be disordered. The mixing energy is taken from each end member's own lowest state, which for MnAlGe is ferromagnetic.", "The structure is the supercell's average, in MnAlGe's symmetry, and the atoms lie up to 0.16 Å from its sites. A learned potential took the relaxation's first steps, and DFT finished it.", "The formation energy is relative to antiferromagnetic δ-Mn (lower in r²SCAN than its usual form), hcp Mg, fcc Al and diamond Ge."]}, "run_times": {"this_property": ["r²SCAN single point, 19 runs: from 5 s (6 atoms, 490 k-points, light settings) to 50 s (12 atoms, 256 k-points, spin-polarised, light settings) on 4 vCPUs, summing to 5.6 min.", "r²SCAN single point, 6 runs (spin-polarised): from 6 s (12 atoms, 245 k-points, light settings) to 16 s (24 atoms, 324 k-points) on 16 vCPUs, summing to 59 s.", "r²SCAN relaxation, 2 runs (spin-polarised, 7 steps): 14 s (6 atoms, 400 k-points) and 32 s (12 atoms, 196 k-points) on 4 vCPUs (Intel Xeon).", "r²SCAN relaxation, 2 runs (spin-polarised): 4 s (24 atoms, 98 k-points, 5 steps) and 5 s (12 atoms, 224 k-points, 7 steps) on one H100 GPU.", "r²SCAN relaxation (12 atoms, 200 k-points, spin-polarised, 7 steps): 10 s on 16 vCPUs (AMD EPYC).", "r²SCAN single point with band energies (6 atoms, 1,296 k-points, bands at 233 k-points, spin-polarised): 15 s on 4 vCPUs (AMD EPYC 9R45).", "The learned potential PET-OMat, first guess at the structure, which DFT may not use (6 atoms): 10 s on 4 vCPUs (AMD EPYC).", "r²SCAN single point, 11 runs (spin-polarised): from 9 s (6 atoms, 100 k-points) to 35 s (6 atoms, 810 k-points) on 4 vCPUs (Intel Xeon), summing to 3.0 min.", "r²SCAN single point, 8 runs (spin-polarised): from 5 s (12 atoms, 200 k-points, light settings) to 5.9 min (60 atoms, 96 k-points) on 16 vCPUs (AMD EPYC), summing to 11 min.", "r²SCAN relaxation, 4 runs (spin-polarised): from 12 s (6 atoms, 384 k-points, 10 steps) to 4.5 min (60 atoms, 48 k-points, 5 steps) on 16 vCPUs (AMD EPYC), summing to 9.4 min.", "r²SCAN relaxation (6 atoms, 150 k-points, spin-polarised, 6 steps): 18 s on 4 vCPUs (Intel Xeon).", "r²SCAN single point with band energies, 2 runs (6 atoms, 810 k-points, spin-polarised): 12 s (bands at 193 k-points) and 12 s (bands at 613 k-points) on 16 vCPUs (AMD EPYC).", "r²SCAN single point with band energies (6 atoms, 810 k-points, bands at 13 k-points, spin-polarised): 23 s on 4 vCPUs (Intel Xeon).", "The learned potential PET-OMat, relaxations of the shaken end members, with the choice of their supercell (60 atoms): 31 s on 4 vCPUs (AMD EPYC).", "icet and the learned potential PET-OMat, search for a special quasirandom structure, and its relaxation to start DFT from (60 atoms): 32 s on 4 vCPUs (AMD EPYC).", "Together these used 6.5 vCPU-hours and 9 s of an H100.", "Its runs, timed or not, include those on its pure end members."]}}